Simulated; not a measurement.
{"formula": "Ba2Ni2Au", "space_group": "Immm", "property": "Mössbauer parameters", "of": {"nucleus": "197Au"}, "method": {"name": "r²SCAN", "program": "dft", "known_error": "Those of linear gold(I) were 11 to 38% too small, and those of square-planar gold(III) up to 1.9 mm/s off, most of all where the measured one is near zero."}, "notes": ["Spin–orbit coupling is left out, which can move the gradients at and beside Au. In our tests it moved some heavy elements' by next to nothing, and Bi's in Bi₂Se₃ by over half.", "The line was fitted to shifts from −1.47 to +2.45 mm/s, so one outside that range may be further off."], "values": {"sites": {"Au": {"isomer_shift_mm_per_s": null, "quadrupole_splitting_mm_per_s": -4.07, "Vzz_1e21_V_per_m2": -35.6, "asymmetry": 0.69, "Vzz_axis": "along a"}}}, "structure": {"cell": {"a": 4.648, "b": 5.556, "c": 9.47}, "sites": [["Ba", "4i", 0, 0, 0.3082], ["Ni", "4g", 0, 0.2186, 0], ["Au", "2b", 0, 0.5, 0.5]], "relaxed_in": "r²SCAN", "starting_structure": "a guess, made by putting other elements into a known structure and scaling its cell"}, "ground_state": {"method": "r²SCAN", "program": "dft", "energy_above_hull_meV_per_atom": 181, "magnetic_order": "none"}, "notes_on_the_results": {"notes": ["The parameters are for atoms at rest. Velocities are for the γ ray of 77.3 keV. The splitting has the sign of eQVzz, for the ground level's tabulated quadrupole moment Q of +547 mb (Stone, IAEA, INDC(NDS)-0833, 2021).", "At Au the isomer shift comes out as +5.79 mm/s.", "By Löwdin's projections in the DFT code, Au's d orbitals hold 9.66 electrons, and dxy + dx²−y² − (dxz + dyz)/2 − dz² is +0.02, with z along the axis of Vzz. These counts move charge from anions to cations, so they compare only between sites with like neighbours, and to about 0.03 electron. A positive imbalance makes Vzz more positive, but uneven p orbitals, which aren't counted, often outweigh it.", "The isomer shift is against a source in Pt, from the density at the nucleus by a straight line that is fitted to the measured shifts of 12 sites. It misses those by nearly a fifth of their range, so the shift isn't given as a value."]}, "run_times": {"this_property": ["r²SCAN single point with electric field gradients (5 atoms, 3,645 k-points): 2.1 min on 4 vCPUs (Intel Xeon).", "r²SCAN single point with electric field gradients on a coarser k-mesh as a check (5 atoms, 1,568 k-points): 28 s on 4 vCPUs (Intel Xeon).", "r²SCAN single point (5 atoms, 784 k-points): 20 s on 4 vCPUs (AMD EPYC).", "Together these used 11 vCPU-minutes."]}}